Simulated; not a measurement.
{"formula": "FeRh2", "space_group": "Cm", "property": "magnetic ground state among collinear orders", "method": {"name": "r²SCAN", "program": "dft", "known_error": "On metals of V to Ni other than oxides and halides in our tests, it told rightly whether a magnet has a net moment or is an antiferromagnet in 82 of 96, made strong magnets' net moments 14% too large on average, and gave moments to 13 of 22 that have no magnetic order. Its competing phases and elements may have used any of our builds. Put on one zero, their energies agreed within 0.13 meV per atom in nine of ten, but about one magnetic run in fifty ended in another state."}, "notes": ["The moments are spins alone, and a site's is that within a sphere whose radius is about 0.4 of its atom's shortest bond.", "A label such as Fe1 counts that element's sites, in the structure's order.", "r²SCAN puts the magnetic metals Cr, Fe and Co too low in energy beside many of their compounds, so one that has been made can seem unstable, most of all where that element is among its competing phases.", "Plain r²SCAN's moments in the antiferromagnetic metals that we tested were about right where the measured ones are large, but 1 to 2 μB too high where those are about 2 μB or less. Plain r²SCAN also gives moments, small or large, to many metals that have no magnetic order."], "caution": "Some of these results are doubtful; see the notes after them.", "values": {"magnetic_order": "antiferromagnetic", "kind_of_order_is_decided_in_this_method": true, "net_moment_μB_per_formula_unit": 0.0, "site_moments_μB": {"Fe1": [3.24, -3.24], "Fe2": [3.22, -3.22], "Rh1": [0.29, -0.29], "Rh2": [0.23, -0.23], "Rh4": [0.2, -0.2]}, "list_of_orders": [{"order": "the ground state's order (spins opposed in none of the Fe1–Fe2 pairs at 2.61 Å, all at 4.26 Å and all at 4.71 Å)", "energy_meV_per_magnetic_atom": -75}, {"order": "spins opposed in none of the Fe1–Fe2 pairs at 2.61 Å, all at 4.26 Å and none at 4.71 Å", "energy_meV_per_magnetic_atom": -72}, {"order": "spins opposed in none of the Fe1–Fe2 pairs at 2.61 Å, none at 4.26 Å and all at 4.71 Å", "energy_meV_per_magnetic_atom": -54}, {"order": "parallel spins", "energy_meV_per_magnetic_atom": 0}, {"order": "spins opposed in all of the Fe1–Fe2 pairs at 2.61 Å, none at 4.26 Å and all at 4.71 Å", "energy_meV_per_magnetic_atom": 18.0}]}, "structure": {"cell": {"a": 9.697, "b": 2.696, "c": 6.333, "beta": 104.7}, "sites": [["Fe", "2a", 0, 0, 0], ["Fe", "2a", 0.3301, 0, 0.6748], ["Rh", "2a", 0.049, 0, 0.6208], ["Rh", "2a", 0.3885, 0, 0.2808], ["Rh", "2a", 0.6666, 0, 0.3402], ["Rh", "2a", 0.7249, 0, 0.9459]], "relaxed_in": "r²SCAN", "starting_structure": "a calculated one from the Alexandria database"}, "ground_state": {"method": "r²SCAN", "program": "dft", "energy_above_hull_meV_per_atom": 73}, "notes_on_the_results": {"notes": ["By their coarse meshes of k-points, the list's energies can be several meV off.", "Another structure of this formula, one from Alexandria in space group Cmmm, lies 13 meV per atom below the crystal.", "Spins are parallel out to 2.70 Å, and opposed in all of the Fe1–Fe2 pairs at 4.22 Å and in 1/3 at 4.65 Å. The spins form (100) layers 1.6 to 3.1 Å apart, two up and two down.", "This is the lowest state found from 14 collinear starts. The list's distances and energies, per Fe, are from rougher runs with fewer k-points, on the structure relaxed from parallel spins. With the two compared states relaxed and with the full k-points, this state lies 81 meV per Fe below parallel spins. The list leaves out further states, from +36 up."]}}